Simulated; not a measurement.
{"step": "C2H2* → CHC* + H*", "face": "NiSi(010)", "about": "Part of a network of reactions for the thermal atomic layer deposition of NiSi on itself. The slab was cut from the crystal at rev-vdW-DF2's lattice (a = 5.156, b = 3.364, c = 5.600 Å), and is 6.7 Å thick, with its lowest 40% of atoms held and Ni and Si outermost. In rev-vdW-DF2 its surface energy is 16% above that of the lowest face that was tried, (111), at chemical potentials midway between those of the film's equilibria with its two neighbouring solids. In rev-vdW-DF2's tests of this slab with Cl, CO and an adatom, a finer k-mesh than the energies' moved an energy of adsorption by up to 0.01 eV (0.9%), a wider cell (where the site was the same) by 0.05 eV (3.9%), and more held layers by 0.03 eV (2.3%), where the percentages are of those energies' mean size. Large adsorbates in the wide cell also shift the top atoms sideways, by up to 0.5 Å, which those tests don't cover. ", "method": "Plane-wave PAW DFT in our DFT code. rev-vdW-DF2 made the structures and vibrations, from starts that learned potentials proposed, and r²SCAN+rVV10, optB88-vdW and RPBE are single points on those structures. optB88-vdW is close kin to rev-vdW-DF2, so their agreement shows little, and RPBE has no dispersion, so it binds large fragments too weakly. A star marks what is adsorbed. Each fragment is alone in its cell on a clean face, where a film that grows is crowded and rough. Energies are electronic, with no zero-point energy unless they say so. The slab is Ni40Si40, with its lowest 32 atoms held, in a cell of 1.16 nm² by 22.5 Å, with a dipole correction. Its k-mesh is 2×2 shifted for structures and 3×3 shifted for energies, which are extrapolated from a Gaussian smearing of 0.2 eV. Each energy had a search for lower electronic states. rev-vdW-DF2's also tested for a magnet, and the other methods have spin only where it found one. Wavenumbers are with the slab held still, so by the reduced mass the stretch of a bond to one of its atoms is too low, by up to about half where that atom is much the lighter. Reactants and products are each at their lowest found, and apart, from runs that aren't among those timed here. Free molecules and solids were relaxed in rev-vdW-DF2 too, in cells and meshes of their own, and each method has one cutoff for them and the slab. Atoms count as bonded within 1.22 times the sum of their covalent radii plus 0.1 Å, and hollows of different stacking aren't told apart.", "search": "The learned potential PET-MAD began 18 scans and 40 guesses with the bonds half made, and refined the lowest, which it also tried at 24 other places. Another learned potential climbed from 32 copies of the lowest tops. DFT tried 3 of the lowest paths, and a lower one may exist. Moves between sites and conformers are taken to be faster than the step. One calculator jumped between all these structures, which is the likely cause of any warning on its trajectory's energy.", "known_errors": ["Against 15 barriers of small molecules on Ru, Rh, Ir and NiAl, derived from measurements (three are those of functionals that match molecular beams, one of them RPBE), the mean absolute error was 0.41 eV (46% of the mean size) in rev-vdW-DF2, 0.50 (55%) in r²SCAN+rVV10, 0.35 (39%) in optB88-vdW and 0.16 (18%) in RPBE. On average rev-vdW-DF2 put the 7 from the gas 0.56 eV (77%) too low, the 5 splittings on the surface 0.29 eV (31%) too low and the 3 recombinations 0.28 eV (22%) too high. In rev-vdW-DF2, 29 differences between them of over 0.2 eV (0.87 on average) were 58% off, and 86% had the right sign. So rev-vdW-DF2 missed our pass mark (0.2 eV and 25%, with differences under 50% off and 85% right in sign). RPBE met it. Trends between faces are barely tested. No measured case had a halogen, a precursor or a large ligand, or was on Mo or a silicide.", "A random 162 steps were searched again on PET-MAD alone, about three times as hard and from another seed. In rev-vdW-DF2 its top was over 0.1 eV lower (about 14% of a typical barrier) in 24, and that much higher in 11. Only 10 of the lower ones were converged saddles that lead to the products, and those were at most 0.5 eV lower.", "As a test of the program alone, VASP made r²SCAN+rVV10 single points on the same structures for 1099 steps of smaller fragments without spin. Its barriers differed from our DFT code's by a mean 0.004 eV (0.6% of their mean size), and by at most 0.03."], "outcome": "The top is a saddle that was converged on DFT's forces, with a negative curvature along its mode. DFT relaxations from its two sides gave the structures before and after it. Those could stop at 0.05 eV/Å, so either may be a shelf and no true minimum.", "top_above_the_reactants_eV": {"rev-vdW-DF2": 1.46, "r²SCAN+rVV10": 1.56, "optB88-vdW": 1.54, "RPBE": 1.54, "range": "0.10 eV, 7% of their mean size (0.10 eV without RPBE)"}, "top_above_the_free_molecule_eV": {"rev-vdW-DF2": -1.31, "r²SCAN+rVV10": -1.56, "optB88-vdW": -1.14, "RPBE": -0.6, "range": "0.96 eV, 83% of their mean size (0.42 eV without RPBE)", "signs": "agree"}, "reaction_energy_eV": {"rev-vdW-DF2": 0.63, "r²SCAN+rVV10": 0.63, "optB88-vdW": 0.65, "RPBE": 0.74, "range": "0.11 eV, 17% of their mean size (0.02 eV without RPBE)", "signs": "agree"}, "rates": {"about": "By transition-state theory, at kT/h over the highest in free energy of the top and the two sides, with no tunnelling, diffusion or count of equivalent paths. Where two fragments meet, a constant is per site, and is to be multiplied by both coverages. The adsorbate's atoms vibrate harmonically on a rigid slab, with imaginary modes and those under 50 cm⁻¹ raised to that, which understates the entropy of what is loosely bound.", "°C": [200, 300, 400], "forward": {"rev-vdW-DF2_zero_point_change_to_the_top_eV": -0.19, "rev-vdW-DF2_prefactor_over_the_top_at_300_°C_per_s": "1.0e+13", "log10_rate_constant_per_s": {"rev-vdW-DF2": [-0.6, 1.9, 3.6], "r²SCAN+rVV10": [-1.6, 1.0, 2.8], "optB88-vdW": [-1.5, 1.1, 2.9], "RPBE": [-1.5, 1.1, 3.0], "range": [1.0, 0.9, 0.8], "range_without_RPBE": [1.0, 0.9, 0.8]}}, "backward": {"rev-vdW-DF2_zero_point_change_to_the_top_eV": -0.06, "rev-vdW-DF2_prefactor_over_the_top_at_300_°C_per_s": "1.0e+13", "log10_rate_constant_per_s": {"rev-vdW-DF2": [4.9, 6.3, 7.3], "r²SCAN+rVV10": [3.8, 5.5, 6.6], "optB88-vdW": [4.1, 5.7, 6.8], "RPBE": [5.0, 6.5, 7.5], "range": [1.2, 1.0, 0.9], "range_without_RPBE": [1.1, 0.8, 0.7]}}, "from_the_gas": {"about": "Of an ideal gas that is trapped at every collision, and then either leaves or takes this step, on 15 sites a nm².", "collisions_per_site_and_s_at_10_Pa": [16000.0, 14000.0, 13000.0], "log10_chance_per_collision": {"rev-vdW-DF2": [0.0, 0.0, 0.0], "r²SCAN+rVV10": [0.0, 0.0, 0.0], "optB88-vdW": [0.0, 0.0, 0.0], "RPBE": [0.0, 0.0, 0.0], "range": [0.0, 0.0, 0.0], "range_without_RPBE": [0.0, 0.0, 0.0]}}}, "in_rev-vdW-DF2": {"apart": {"C2H2*": "C to 1 Ni and 1 Si (×2)", "CHC*": "C to 1 Ni and 2 Si; C to 1 Ni and 1 Si", "H*": "H to 1 Si"}, "along_the_path": {"before": {"eV_against_the_top_on_the_structures_mesh": -1.49, "parting_C1–H2_Å": 1.1, "bonded": "C to 1 Ni and 1 Si (×2)"}, "top": {"eV_against_the_top_on_the_structures_mesh": 0.0, "parting_C1–H2_Å": 1.59, "bonded": "C to 1 Ni and 1 Si (×2); H to 1 Ni"}, "after": {"eV_against_the_top_on_the_structures_mesh": -0.27, "parting_C1–H2_Å": 2.42, "bonded": "C to 2 Ni and 2 Si; H to 2 Ni; C to 1 Ni and 1 Si"}}, "at_the_top": {"bonds_to_the_slab_Å": {"C1–Si(s)": [1.85], "C1–Ni(s)": [1.99], "H2–Ni(s)": [1.7], "C3–Si(s)": [1.83], "C3–Ni(s)": [2.2]}, "own_bonds_Å": {"C1–C3": 1.39, "C3–H4": 1.09}, "bader_charge_e": -1.66, "bader_charges_e": {"C1": -0.93, "H2": -0.05, "C3": -0.77, "H4": 0.09}, "work_function_eV": {"clean": 5.01, "with_it": 4.74}, "d_band_centre_of_the_bonded_atoms_when_clean_eV": -1.77, "largest_move_of_a_slab_atom_Å": 0.34, "wavenumbers_cm-1": "974i 231 303 344 567 623 710 841 1044 1093 1297 3059", "structure_Å": "C1 0.00 0.00 0.79; H2 1.13 1.11 0.74; C3 0.38 -1.14 1.49; H4 0.57 -1.23 2.56; Si(s) -1.53 0.71 0.05; Ni(s) 1.84 -0.28 0.07; Si(s) 0.52 -2.33 0.10"}}, "notes": ["No barrier was sought between the gas and its adsorbed state."], "run_times": ["a search for a fragment's poses with the learned potential PET-MAD (84 atoms): 178 s on 16 vCPUs (AMD EPYC).", "a search for a step's saddles with the learned potential PET-MAD (84 atoms): 476 s on 16 vCPUs (AMD EPYC).", "rev-vdW-DF2 search for a saddle and its ends in our DFT code, with the learned potential PET-MAD choosing the steps, 2 runs (84 atoms): 412 to 1,260 s each on 16 vCPUs (AMD EPYC, Intel Xeon).", "rev-vdW-DF2 relaxation of a slab in our DFT code (80 atoms): 40 s on 16 vCPUs (Intel Xeon).", "rev-vdW-DF2 single point on a slab in our DFT code, with a search for lower electronic states, 3 runs (80 to 84 atoms): 25 to 288 s each on 16 vCPUs (AMD EPYC, Intel Xeon).", "r²SCAN+rVV10 single point on a slab in our DFT code, with a search for lower electronic states, 2 runs (80 to 84 atoms): 243 to 299 s each on 16 vCPUs (AMD EPYC, Intel Xeon).", "optB88-vdW single point on a slab in our DFT code, with a search for lower electronic states, 2 runs (80 to 84 atoms): 48 to 59 s each on 16 vCPUs (AMD EPYC, Intel Xeon).", "RPBE single point on a slab in our DFT code, with a search for lower electronic states, 2 runs (80 to 84 atoms): 28 to 39 s each on 16 vCPUs (AMD EPYC).", "searches for saddles and their ends with a learned potential, and not DFT (84 atoms): 16 s on one shared H100.", "rev-vdW-DF2 force constants of an adsorbate by finite differences in our DFT code (84 atoms): 356 s on 16 vCPUs (AMD EPYC)."]}